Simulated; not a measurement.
{"formula": "AgInTe2", "space_group": "I-42d", "property": "each d shell's own U and V, and the gap and moments with them", "method": {"name": "linear response for U and V in r²SCAN, starting from the crystal as relaxed in r²SCAN+rVV10", "program": "dft", "settings": {"element": "Ag"}, "run_in": "r²SCAN+U+V", "as_run": ["Linear response in the DFT code, in r²SCAN, gives this crystal no U. Ag has a full d shell, with every orbital at least 98% filled, and a full shell barely responds to a shift of its levels, so that a U from it would mean nothing."], "in_general": "U, the repulsion within a d shell, and V, that with the ligands' p shells, come from their occupations' response to shifted levels, self-consistently in r²SCAN, on the ground state's structure and magnetic order. A U belongs to its functional and orbitals, here the 2+ ions'. Gaps missed measured ones by 0.4 eV on average in chlorides, bromides and chalcogenides, and 1 in oxides. MnF₂'s is over 3 eV too narrow. The DFT code calculates the states, their responses and each U and V. Our own scripts take means, gaps and orbitals' shares from its outputs, and the middle of any V that it gives only as a range."}, "values": {"mean_U_by_linear_response_in_r²SCAN_in_eV": null, "mean_V_to_the_ligands_by_linear_response_in_r²SCAN_in_eV": null, "band_gap_by_r²SCAN+U+V_in_eV": null, "band_gap_by_r²SCAN+U_with_its_own_U_and_no_V_in_eV": null, "largest_moment_of_an_atom_by_r²SCAN+U+V_in_μB": null}, "structure": {"cell": {"a": 6.481, "c": 12.74}, "sites": [["Ag", "4a", 0, 0, 0], ["In", "4b", 0, 0, 0.5], ["Te", "8d", 0.2459, 0.25, 0.125]], "relaxed_in": "r²SCAN+rVV10", "starting_structure": "a measured one from the Crystallography Open Database"}, "notes_on_the_results": {"notes": ["Linear response in the DFT code, in r²SCAN, gives this crystal no U. Ag has a full d shell, with every orbital at least 98% filled, and a full shell barely responds to a shift of its levels, so that a U from it would mean nothing."]}, "run_times": {"this_calculation": ["r²SCAN+U+V ground state (8 atoms, 2×2×2 k-mesh): 2 s on 16 vCPUs (AMD EPYC)."]}}